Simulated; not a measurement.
{"formula": "USb2O6", "space_group": "C2/m", "property": "phonon spectrum", "method": {"name": "harmonic phonons by finite displacements in r²SCAN+rVV10", "program": "The DFT code for the forces and phonopy 4.13 for the interpolation, with our own scripts for the force constants and sums", "known_error": "In our tests of r²SCAN on insulators without moments, the highest optical frequency at Γ, without any longitudinal shift, was typically 1.3% from the measured one (91 crystals) and the entropy at 298 K 1.2% (62), with nine in ten within about 6 and 4%, but one soft polar mode was 30% too low."}, "notes": ["The force constants are from frozen waves at 6 distinct wavevectors, on a superlattice that is at least 7 Å across.", "The LO–TO splitting is from Born charges and ε∞ found by perturbation theory with r²SCAN.", "The optical frequencies at Γ are without the shift of the longitudinal modes.", "The sums over the modes are given whether or not the crystal survives to each temperature, and leave out anharmonicity and thermal expansion.", "An instability between the calculated wavevectors could be missed, as could a weak one to a uniform strain.", "The Debye temperature is that of a Debye spectrum with the same mean frequency, and can lie far from the usual one, which rests on the sound waves.", "The dispersion's lines are in the reciprocal axes of the conventional cell, and run from Γ up to the wave that doubles the primitive cell. A point with * is interpolated, which is least sure for the lowest branches, and can make a real mode imaginary. At ζ = 0 the longitudinal modes have their shift for that direction. On a superlattice under 10 Å across, a low mode with * can be off by half or more, as one was in our test of HfVGe.", "Wavevectors q are in the reciprocal axes of the conventional cell.", "The vibrations are calculated without spin–orbit coupling, which can shift them with such heavy atoms.", "The remaining notes are on the crystal's structure and ground state.", "Where empty 5f levels set the gap, that in r²SCAN+rVV10 can be far narrower than a hybrid functional's, and we haven't tested it against measurement.", "With spin–orbit coupling a gap in r²SCAN+rVV10 is usually too narrow, so it needn't be nearer the real one than the gap without."], "caution": "Some of these results are doubtful; see the notes after them.", "values": {"has_imaginary_modes": false, "highest_frequency_cm-1": 901, "optical_frequencies_at_gamma_cm-1": [94, 95, 114, 134, 147, 154, 208, 216, 222, 238, 248, 273, 298, 318, 351, 374, 466, 474, 536, 601, 603, 664, 797, 803], "highest_longitudinal_frequency_at_gamma_cm-1": 901, "frequencies_at_zone_boundary_cm-1": {"q = (1, 0, 1/2)": [38, 51, 73, 74, 83, 114, 114, 136, 165, 202, 203, 222, 242, 253, 283, 295, 309, 378, 381, 468, 491, 534, 598, 606, 722, 805, 823], "q = (0, 0, 1/2)": [43, 47, 58, 72, 96, 110, 116, 138, 153, 211, 213, 216, 247, 253, 281, 289, 321, 361, 376, 469, 486, 535, 598, 625, 679, 806, 852], "q = (1, 0, 0)": [49, 64, 68, 71, 76, 104, 117, 148, 170, 204, 214, 245, 251, 266, 267, 269, 311, 366, 385, 466, 535, 538, 601, 634, 671, 796, 859], "q = (1/2, 1/2, 1/2)": [68, 86, 101, 112, 115, 123, 141, 166, 176, 188, 213, 223, 241, 248, 262, 281, 310, 396, 416, 460, 494, 533, 572, 655, 692, 758, 815], "q = (1/2, 1/2, 0)": [69, 87, 96, 110, 118, 124, 138, 169, 189, 197, 214, 216, 229, 242, 262, 291, 292, 397, 412, 456, 510, 549, 579, 659, 693, 754, 800]}, "dispersion_cm-1": {"(ζ, 0, 0)": {"ζ = 0": [0, 0, 0, 94, 102, 114, 147, 147, 154, 216, 217, 222, 238, 255, 273, 298, 318, 366, 374, 466, 536, 538, 601, 644, 664, 797, 857], "ζ = 1/2*": [29, 39, 41, 88, 91, 116, 123, 148, 166, 208, 215, 238, 242, 257, 273, 285, 314, 366, 380, 466, 536, 538, 601, 638, 668, 797, 858], "ζ = 1": [49, 64, 68, 71, 76, 104, 117, 148, 170, 204, 214, 245, 251, 266, 267, 269, 311, 366, 385, 466, 535, 538, 601, 634, 671, 796, 859]}, "(0, ζ, 0)": {"ζ = 0": [0, 0, 0, 95, 96, 114, 134, 147, 154, 208, 216, 222, 248, 272, 273, 318, 351, 374, 466, 474, 536, 561, 601, 603, 664, 797, 803], "ζ = 1/2*": [67, 88, 100, 102, 117, 129, 146, 151, 196, 207, 209, 215, 226, 241, 261, 292, 293, 395, 414, 452, 529, 531, 582, 659, 693, 754, 800], "ζ = 1": [49, 64, 68, 71, 76, 104, 117, 148, 170, 204, 214, 245, 251, 266, 267, 269, 311, 366, 385, 466, 535, 538, 601, 634, 671, 796, 859]}, "(0, 0, ζ)": {"ζ = 0": [0, 0, 0, 94, 105, 114, 136, 147, 154, 210, 216, 222, 238, 251, 273, 298, 318, 352, 374, 466, 510, 536, 601, 637, 664, 797, 882], "ζ = 1/4*": [29, 33, 42, 88, 95, 113, 133, 136, 155, 209, 212, 220, 247, 248, 282, 289, 319, 357, 375, 467, 497, 536, 600, 629, 674, 801, 867], "ζ = 1/2": [43, 47, 58, 72, 96, 110, 116, 138, 153, 211, 213, 216, 247, 253, 281, 289, 321, 361, 376, 469, 486, 535, 598, 625, 679, 806, 852]}}, "density_of_states": {"bin_width_cm-1": 50, "percent_of_modes": [3, 12, 12, 10, 12, 11, 4, 3, 5, 4, 6, 4, 3, 5, 0, 3, 4, 0]}, "mean_frequency_cm-1": 326, "mean_frequency_by_element_cm-1": {"U": 142, "Sb": 168, "O": 409}, "debye_temperature_of_the_mean_frequency_K": 625, "widest_gap_cm-1": 32, "branch_groups": [{"branches": 25, "range_cm-1": [0, 722], "kinetic_energy_percent": {"O": 65, "Sb": 24, "U": 11}}, {"branches": 2, "range_cm-1": [754, 901], "kinetic_energy_percent": {"O": 93}}], "zero_point_energy_meV_per_atom": 60.6, "vibrational_free_energy_meV_per_atom": {"50 K": 60, "100 K": 58, "200 K": 45, "298 K": 25, "600 K": -75, "1000 K": -263}, "vibrational_entropy_J_per_K_mol_atoms": {"50 K": 2.4, "100 K": 7.2, "200 K": 16.3, "298 K": 23.6, "600 K": 38.8, "1000 K": 50.9}, "isochoric_heat_capacity_J_per_K_mol_atoms": {"50 K": 4.4, "100 K": 9.9, "200 K": 16.4, "298 K": 19.7, "600 K": 23.3, "1000 K": 24.3}, "isochoric_specific_heat_at_298_K_J_per_g_K": 0.307, "mean_on_site_force_constant_N_per_m": {"U": 646, "Sb": 288, "O": 201}, "rms_displacement_along_one_axis_at_298_K_Å": {"U": 0.08, "Sb": 0.084, "O": 0.108}, "rms_displacement_along_one_axis_at_0_K_Å": {"U": 0.029, "Sb": 0.034, "O": 0.062}, "rms_displacement_by_axis_at_298_K_Å": {"U": {"a": 0.079, "b": 0.062, "c": 0.096}, "Sb": {"a": 0.078, "b": 0.078, "c": 0.092}, "O": {"a": 0.11, "b": 0.093, "c": 0.122}}}, "structure": {"cell": {"a": 13.542, "b": 3.975, "c": 5.054, "beta": 103.96}, "sites": [["U", "2a", 0, 0, 0], ["Sb", "4i", 0.3085, 0, 0.2646], ["O", "4i", 0.0837, 0, 0.3402], ["O", "4i", 0.1962, 0, 0.9039], ["O", "4i", 0.4321, 0, 0.1277]], "relaxed_in": "r²SCAN+rVV10", "starting_structure": "a measured one from the Crystallography Open Database"}, "ground_state": {"method": "r²SCAN+rVV10", "program": "dft", "energy_above_hull_meV_per_atom": 7, "magnetic_order": "none"}, "notes_on_the_results": {"notes": ["The zone's boundary is listed only where a wave doubles the cell. The softest mode there has 65% of its kinetic energy on U, 20% on Sb and 15% on O, and moves the atoms mostly along c.", "The displacements are rough, since they rest on long waves that slide layers, chains or molecules past one another."]}, "run_times": {"this_property": ["r²SCAN+rVV10 single point, 81 runs: from 8 s (9 atoms, 192 k-points) to 20 s (18 atoms, 96 k-points) on 16 vCPUs (AMD EPYC), summing to 18 min.", "r²SCAN DFPT permittivity and Born charges with their ground state (9 atoms, 200 k-points, 800-point k-mesh for the field's response in a reduced basis, 1,120-point k-mesh for the sum of the electric susceptibility): 1.8 min on 16 vCPUs (AMD EPYC).", "phonopy, phonon spectrum and thermal properties from given force constants (9 atoms): 4 s on 4 vCPUs (AMD EPYC).", "phonopy, phonon density of states from given force constants (9 atoms): 3 s on 4 vCPUs (AMD EPYC).", "phonopy, phonon dispersion from given force constants (9 atoms): 2 s on 4 vCPUs (AMD EPYC).", "Together these used 5.4 vCPU-hours."]}}